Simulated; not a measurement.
{"formula": "Fe2As3S", "space_group": "Pm", "property": "orbital make-up of the electronic states", "method": {"name": "r²SCAN, with Löwdin's projections of the states", "program": "our DFT code", "known_error": "In our tests on 61 crystals, our DFT code and VASP agreed within 0.05 eV on a centre and 1 point on a share nine times in ten, but another choice of orbitals often changes a share by 10 to 60% of itself, and typically moves a centre by 0.1 eV, or by 0.3 for an early metal's d and 0.7 for a metal's p."}, "notes": ["Our DFT code projects the states on free atoms' orbitals, made orthogonal by Löwdin's method, and our own script averages over energy, so counts and shares are approximate.", "A shell's centre is the mean energy of the middle 80% of its filled states, over all its element's atoms, and its marks are the means around their 10% and 90% points. Its count includes its share of the bonds, so a formally empty shell has one too.", "Energies are from the Fermi level, and states are counted down to −12 eV, or −17 for As 4s, As 4p and S 3p. A shell may have gaps between its marks, so its centre is a mean and needn't be a level. Weight in a distant band can pull a mark far out, and the centre too.", "Densities of states are of both spins, and are converged to about 5%, except beside narrow peaks and in dips. Those at the Fermi level are averaged over about 0.1 eV, so beside a steep edge they take in its tail.", "The rest of the states lies in shells that aren't named, such as most elements' outer s, or in no orbital, as between the atoms. Most metals' empty p shells aren't projected on, so their neighbours' counts and shares take in part of that weight.", "The remaining notes are on the crystal's structure and ground state.", "r²SCAN can give a metal moments that are too large, or that the real one lacks, and can choose the wrong order."], "values": {"filled_shells": {"Fe 3d": {"electrons_per_atom": 6.9, "centre_eV": -1.85, "lower_mark_eV": -4.3, "upper_mark_eV": -0.5}, "As 4s": {"electrons_per_atom": 1.7, "centre_eV": -11.05, "lower_mark_eV": -13.5, "upper_mark_eV": -6.2}, "As 4p": {"electrons_per_atom": 3.4, "centre_eV": -3.63, "lower_mark_eV": -8.0, "upper_mark_eV": -1.1}, "S 3p": {"electrons_per_atom": 4.4, "centre_eV": -4.67, "lower_mark_eV": -7.1, "upper_mark_eV": -2.0}}, "states_at_the_fermi_level_per_eV_per_atom": 0.19, "mean_states_per_eV_per_atom_in_ranges_from_the_fermi_level": {"−1.5 to 0 eV": 0.95, "−0.3 to 0 eV": 0.34, "0 to 0.3 eV": 0.18, "0 to 1.5 eV": 0.32}, "shares_at_the_fermi_level_percent": {"Fe 3d": 66, "As 4p": 22, "S 3p": 7, "As 4s": 2, "the rest": 3}, "states_at_the_fermi_level_per_eV_per_atom_of_its_element": {"Fe 3d": 0.37, "As 4s": 0.006, "As 4p": 0.081, "S 3p": 0.08}}, "structure": {"cell": {"a": 5.038, "b": 3.057, "c": 5.84, "beta": 91.27}, "sites": [["Fe", "1a", 0, 0, 0], ["Fe", "1b", 0.4765, 0.5, 0.4826], ["As", "1a", 0.1668, 0, 0.6281], ["As", "1a", 0.7989, 0, 0.3564], ["As", "1b", 0.6709, 0.5, 0.8546], ["S", "1b", 0.2989, 0.5, 0.1247]], "relaxed_in": "r²SCAN", "starting_structure": "a calculated one from the Open Quantum Materials Database"}, "ground_state": {"method": "r²SCAN", "program": "our DFT code", "energy_above_hull_meV_per_atom": 26, "magnetic_order": "ferrimagnetic"}, "notes_on_the_results": {"notes": ["Within 1.5 eV of the Fermi level the density of states, per eV and atom and averaged over about 0.1 eV, is highest (1.45) at −1.25 eV. Within 1.5 eV of the Fermi level it is lowest (0.17) at +0.80 eV."]}, "run_times": {"this_property": ["Our DFT code, r²SCAN single point with density of states (6 atoms, 504 k-points, 3,003-point k-mesh for the density of states, spin-polarised): 1.7 min on 16 vCPUs (AMD EPYC)."]}}